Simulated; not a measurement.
{"formula": "Ca2Ni3Pt", "space_group": "R-3m", "property": "magnetic ground state among collinear orders", "method": {"name": "r²SCAN", "program": "dft", "known_error": "On metals of V to Ni other than oxides and halides in our tests, it told rightly whether a magnet has a net moment or is an antiferromagnet in 82 of 96, made strong magnets' net moments 14% too large on average, and gave moments to 13 of 22 that have no magnetic order. Its competing phases and elements may have used any of our builds. Put on one zero, their energies agreed within 0.13 meV per atom in nine of ten, but about one magnetic run in fifty ended in another state."}, "notes": ["The moments are spins alone, and a site's is that within a sphere whose radius is about 0.4 of its atom's shortest bond.", "The values with spin–orbit coupling rest on a further run, with no atom moved and the spins started along c. All the others leave it out.", "Moments that are too large can reverse the polarisation's sign, as they do in iron.", "In our tests r²SCAN made most magnetic metals' net moments too large, a few by over half. A weak moment can be several times too large, and even a large one may not be real."], "caution": "Some of these results are doubtful; see the notes after them.", "structure": {"cell": {"a": 5.074, "c": 12.868}, "sites": [["Ca", "6c", 0, 0, 0.3766], ["Ni", "9d", 0.5, 0, 0.5], ["Pt", "3a", 0, 0, 0]], "relaxed_in": "r²SCAN", "starting_structure": "a calculated one from the Alexandria database"}, "values": {"magnetic_order": "ferromagnetic", "kind_of_order_is_decided_in_this_method": false, "net_moment_μB_per_formula_unit": 0.76, "magnetisation_T": 0.092, "site_moments_μB": {"Ni": 0.29, "Pt": 0.06}, "spin_polarisation_at_fermi_level_percent": -10, "with_spin_orbit": {"net_spin_moment_μB_per_formula_unit": 0.13}, "without_it_on_the_same_k_points": {"net_spin_moment_μB_per_formula_unit": 0.13}, "list_of_orders": [{"order": "parallel spins", "energy_meV_per_magnetic_atom": 0}, {"order": "no moments", "energy_meV_per_magnetic_atom": 6.1}]}, "ground_state": {"method": "r²SCAN", "program": "dft", "energy_above_hull_meV_per_atom": 10}, "notes_on_the_results": {"notes": ["By their coarse meshes of k-points, the list's energies can be several meV off.", "The polarisation is averaged over about 0.1 eV, and is negative since it favours the minority spin.", "The magnetic order is undecided, since the lowest states are too close to rank with confidence. One of them has no moments, and the values are for another. DFT often gives a metal weak moments that the real one lacks, so this one's may not be real.", "This is the lowest state found from eight collinear starts. The list's distances and energies, per Ni, are from rougher runs with fewer k-points, on the structure relaxed from parallel spins. With the two compared states relaxed and with the full k-points, the best other state lies 2.7 meV per Ni higher.", "Its states at the Fermi level have no value with spin–orbit coupling, since the ground state and the further runs with it and without it don't all have the same net moment, which may or may not be the coupling's doing."]}}